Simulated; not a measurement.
{"formula": "Pd3Sn2P", "space_group": "Cmc2_1", "property": "relaxed structure and formation energy", "method": {"name": "r²SCAN", "program": "dft", "known_error": "On alloys and other crystals with few anions or none in our tests, it missed measured formation enthalpies by 0.05 eV per atom and volumes by 1.5% on average. Its competing phases and elements may have used any of our builds. Put on one zero, their energies agreed within 0.13 meV per atom in nine of ten, but about one magnetic run in fifty ended in another state."}, "notes": ["A learned potential took the relaxation's first steps, and DFT finished it. No distortion of lower symmetry was looked for, except any that an order of spins or orbitals brings, so the crystal may be unstable against one.", "The values with spin–orbit coupling rest on a further run, with no atom moved. All the others leave it out.", "The hull is built from a list of measured and predicted phases of these elements, in the same method. Most of those were relaxed by a learned potential and then loosely by DFT, which in a few left the potential's cell as it was.", "In our tests the cohesive energies of 22 transition metals missed by 0.4 eV per atom on average, and a compound carries its elements' errors in proportion.", "The states at the Fermi level are averaged over about 0.1 eV.", "A label such as Pd1 counts that element's sites, in the structure's order.", "Our list of phases has no other structure of this formula, so none was compared.", "r²SCAN puts grey tin, the reference for Sn, about 0.1 eV per atom too far below white tin, the metal (against the real difference in Mehl et al., arXiv:2010.07168). So a metal's formation energy can be about 0.1 eV too high for each Sn atom, as our fit to measured intermetallics also finds, with a wide scatter. That changes its energy above the hull only where elemental Sn is a competing phase."], "values": {"formation_energy_eV_per_atom": -0.469, "energy_above_hull_meV_per_atom": 41, "cohesive_energy_eV_per_atom": 4.17, "band_gap_eV": 0.0, "states_at_fermi_level_per_eV_per_atom": 0.3, "unenhanced_sommerfeld_coefficient_mJ_per_K2_per_mol_of_atoms": 0.71, "density_g_per_cm3": 8.93, "volume_Å3_per_atom": 18.22, "magnetic_order": "none", "formation_energy_with_spin_orbit_eV_per_atom": -0.464, "band_gap_with_spin_orbit_eV": 0.0, "states_at_fermi_level_with_spin_orbit_per_eV_per_atom": 0.3, "dimensions_of_bonding": 3, "is_polar": true, "nearest_neighbours_Å": {"Pd–P": 2.41, "Pd–Sn": 2.66}, "neighbours": {"Pd1": "2 P at 2.41 and 2.57 Å, 4 Sn at 2.76 Å and 4 Pd (2 at 2.89 and 2 at 3.07 Å)", "Pd2": "2 P at 2.42 and 2.49 Å, 4 Sn (3 at 2.66 to 2.82 and 1 at 3.26 Å) and 4 Pd (1 at 2.87, 2 at 2.88 and 1 at 3.07 Å)", "Sn": "6 Pd (5 at 2.66 to 2.82 and 1 at 3.26 Å) and 1 P at 3.12 Å", "P": "6 Pd at 2.41 to 2.57 Å and 2 Sn at 3.12 Å"}, "shortest_distances_of_other_pairs_Å": {"Sn–Sn": 3.46}, "lowest_mixture_of_other_formulas": [{"formula": "PdSn", "space_group": "Pnma", "share_of_atoms": 0.619, "formation_energy_eV_per_atom": -0.503, "structure_is_from": "the Materials Project"}, {"formula": "PdP2", "space_group": "C2/c", "share_of_atoms": 0.214, "formation_energy_eV_per_atom": -0.497, "structure_is_from": "the Materials Project"}, {"formula": "Pd5SnP", "space_group": "P4/mmm", "share_of_atoms": 0.167, "formation_energy_eV_per_atom": -0.552, "structure_is_from": "the Materials Project"}], "energy_above_that_mixture_meV_per_atom": 41}, "structure": {"cell": {"a": 11.59, "b": 6.722, "c": 5.612}, "sites": [["Pd", "4a", 0, 0.0501, 0], ["Pd", "8b", 0.1239, 0.4528, 0.0163], ["Sn", "8b", 0.1763, 0.1683, 0.7007], ["P", "4a", 0, 0.2977, 0.3107]], "relaxed_in": "r²SCAN", "before_relaxation": {"source": "a calculated one from the Alexandria database", "space_group": "Cmc2_1", "cell": {"a": 11.714, "b": 6.731, "c": 5.667}, "sites": [["Pd", "4a", 0, 0.0507, 0], ["Pd", "8b", 0.1226, 0.4547, 0.0163], ["Sn", "8b", 0.1775, 0.165, 0.7038], ["P", "4a", 0, 0.2964, 0.3103]]}}, "notes_on_the_results": {"notes": ["The formation energy is relative to fcc Pd (ferromagnetic in r²SCAN, unlike the real metal; the moments lower that metal by about 10 meV per Pd atom), grey Sn and black P (measured enthalpies usually start from red P or else from white P, which lies higher).", "The relaxed crystal is itself among the listed phases, one from Alexandria.", "No lower state came from starting with parallel spins."]}, "run_times": {"relaxation_and_ground_state": ["The learned potential PET-MAD, first guess at the structure, which DFT may not use (12 atoms): 27 s on 4 vCPUs (AMD EPYC).", "r²SCAN single point, 4 runs (12 atoms): from 22 s (160 k-points, light settings) to 43 s (160 k-points, spin-polarised, light settings) on 4 vCPUs (Intel Xeon 6975P-C), summing to 1.9 min.", "r²SCAN single point (12 atoms, 420 k-points): 19 s on 16 vCPUs (AMD EPYC).", "r²SCAN relaxation (12 atoms, 200 k-points, 6 steps): 19 s on 16 vCPUs (AMD EPYC).", "r²SCAN relaxation (12 atoms, 420 k-points, 4 steps): 45 s on 4 vCPUs (Intel Xeon 6975P-C).", "r²SCAN single point with band energies (12 atoms, 192 k-points, bands at 185 k-points): 55 s on 4 vCPUs (Intel Xeon).", "r²SCAN single point with density of states (12 atoms, 105 k-points, 840-point k-mesh for the density of states): 33 s on 4 vCPUs (Intel Xeon 6975P-C).", "r²SCAN+SOC single point with density of states (12 atoms, 105 k-points, 840-point k-mesh for the density of states): 69 s on 16 vCPUs (AMD EPYC).", "Together these used 47 vCPU-minutes."]}}